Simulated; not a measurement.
{"formula": "C9H8MnO8", "space_group": "P-1", "property": "band gap and magnetic moments under pressure", "method": {"name": "r²SCAN+rVV10, from cells of slightly less and more volume with the shape and atoms relaxed, at 0 K", "program": "dft", "known_error": "In our tests of r²SCAN on nine mostly stiff crystals without moments, the gap's dE/d ln V was on average 1.0 eV from the measured one and its dE/dP 7 meV per GPa, though a soft crystal's error per GPa can be many times that, and those tests say nothing of a magnet's slopes."}, "notes": ["The remaining notes are on the crystal's structure and ground state.", "Without a U, the gap in r²SCAN+rVV10 of a compound with moments on an open d shell can be several times too narrow.", "r²SCAN+rVV10 can choose the wrong magnetic order, or give one to a crystal that really has none."], "values": {"gap_slope_with_pressure_meV_per_GPa": -121, "gap_slope_with_log_volume_eV": 3.93, "least_direct_gap_slope_with_log_volume_eV": 3.93, "log_moment_slope_with_log_volume": 0.0, "hydrostatic_bulk_modulus_GPa": 32.5}, "structure": {"cell": {"a": 6.254, "b": 7.275, "c": 10.69, "alpha": 91.67, "beta": 99.17, "gamma": 100.49}, "sites": [["Mn", "2i", 0.2344, 0.377, 0.4189], ["H", "2i", 0.1861, 0.5522, 0.9008], ["H", "2i", 0.2577, 0.8928, 0.9556], ["H", "2i", 0.2553, 0.9584, 0.3203], ["H", "2i", 0.3288, 0.7382, 0.2031], ["H", "2i", 0.3488, 0.1201, 0.1419], ["H", "2i", 0.3366, 0.7137, 0.5768], ["H", "2i", 0.3995, 0.7508, 0.442], ["H", "2i", 0.5103, 0.969, 0.3186], ["C", "2i", 0.106, 0.3569, 0.6796], ["C", "2i", 0.1185, 0.9488, 0.7149], ["C", "2i", 0.1585, 0.2837, 0.8079], ["C", "2i", 0.1774, 0.0964, 0.8227], ["C", "2i", 0.2018, 0.408, 0.9139], ["C", "2i", 0.2442, 0.0379, 0.9435], ["C", "2i", 0.2706, 0.3498, 0.0342], ["C", "2i", 0.2928, 0.1638, 0.0484], ["C", "2i", 0.3242, 0.4831, 0.1464], ["O", "2i", 0.0193, 0.5, 0.6722], ["O", "2i", 0.0857, 0.1083, 0.3252], ["O", "2i", 0.1583, 0.2714, 0.5881], ["O", "2i", 0.2704, 0.8821, 0.679], ["O", "2i", 0.2987, 0.6537, 0.122], ["O", "2i", 0.3688, 0.8791, 0.3199], ["O", "2i", 0.3896, 0.4369, 0.2542], ["O", "2i", 0.4105, 0.6634, 0.5122]], "relaxed_in": "r²SCAN+rVV10", "starting_structure": "a measured one from the Crystallography Open Database"}, "ground_state": {"method": "r²SCAN+rVV10", "program": "dft", "energy_above_hull_meV_per_atom": 119, "band_gap_eV": 2.01, "magnetic_order": "antiferromagnetic"}, "notes_on_the_results": {"notes": ["With 2% less and more volume (steps of 0.02 in ln V), and the shape and atoms relaxed, in the same magnetic order, the pressure changes by +0.69 and −0.61 GPa, which is a bulk modulus of 32.5 GPa. Each 1% of volume changes a by 0.49%, b by 0.30% and c by 0.28%, and the angles too.", "The r²SCAN+rVV10 gap changes by −83 meV when squeezed and by +74 meV when stretched, so dE/d ln V is 3.93 eV and dE/dP is −120.9 meV per GPa.", "The least direct gap changes by −81 meV when squeezed and by +76 meV when stretched, so its dE/d ln V is 3.93 eV and its dE/dP is −120.9 meV per GPa.", "The integral of the spin density's size, which is 0.19 μB per atom, changes by −0.01% when squeezed and by +0.01% when stretched, so d ln m/d ln V is 0.00."]}, "run_times": {"this_property": ["r²SCAN+rVV10 relaxation in a fixed cell, 11 runs (52 atoms, 90 k-points, spin-polarised): from 2.7 min (4 steps) to 5.8 min (8 steps) on 16 vCPUs (AMD EPYC), summing to 45 min.", "r²SCAN+rVV10 single point with band energies, 3 runs (52 atoms, 90 k-points, bands at 46 k-points, spin-polarised): 87 s to 1.8 min each on 16 vCPUs (AMD EPYC), summing to 4.8 min.", "Together these used 13 vCPU-hours."]}}